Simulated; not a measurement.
{"formula": "C18H15NO2", "space_group": "P-1", "property": "band gap", "method": {"name": "HSE06, without phonons or spin–orbit coupling, but for the values that name the coupling", "program": "dft", "known_error": ""}, "notes": ["HSE06's band edges were sought on its k-mesh, at points where the ground state's bands lie at or near their edges, and where its own levels pointed to a narrower gap. So a place that symmetry doesn't fix is usually taken from those bands, and is only rough.", "Coordinates of k are in the reciprocal axes of the conventional cell."], "structure": {"cell": {"a": 8.773, "b": 9.268, "c": 9.776, "alpha": 116.65, "beta": 105.46, "gamma": 98.73}, "sites": [["C", "2i", 0.0159, 0.1398, 0.236], ["C", "2i", 0.0616, 0.1435, 0.7879], ["C", "2i", 0.0615, 0.0107, 0.2467], ["C", "2i", 0.0804, 0.3039, 0.916], ["C", "2i", 0.0783, 0.445, 0.3375], ["C", "2i", 0.134, 0.3017, 0.2874], ["C", "2i", 0.1565, 0.1319, 0.6916], ["C", "2i", 0.1653, 0.8745, 0.8226], ["C", "2i", 0.193, 0.4488, 0.9483], ["C", "2i", 0.1767, 0.6037, 0.3851], ["C", "2i", 0.2337, 0.0059, 0.303], ["C", "2i", 0.2676, 0.2774, 0.723], ["C", "2i", 0.2871, 0.4368, 0.8517], ["C", "2i", 0.2948, 0.3241, 0.2825], ["C", "2i", 0.3365, 0.6251, 0.3834], ["C", "2i", 0.3768, 0.1923, 0.2221], ["C", "2i", 0.3923, 0.4856, 0.3305], ["C", "2i", 0.4688, 0.9593, 0.2215], ["H", "2i", 0.0083, 0.3155, 0.9928], ["H", "2i", 0.046, 0.5687, 0.6617], ["H", "2i", 0.1425, 0.0091, 0.5901], ["H", "2i", 0.1276, 0.7098, 0.4194], ["H", "2i", 0.1912, 0.8204, 0.9018], ["H", "2i", 0.2039, 0.8043, 0.7207], ["H", "2i", 0.2075, 0.5712, 0.0507], ["H", "2i", 0.2443, 1.0059, 0.8903], ["H", "2i", 0.3397, 0.2645, 0.646], ["H", "2i", 0.3748, 0.5502, 0.8769], ["H", "2i", 0.4134, 0.7488, 0.419], ["H", "2i", 0.4197, 0.8408, 0.2153], ["H", "2i", 0.4122, 0.9683, 0.6739], ["H", "2i", 0.4866, 0.9357, 0.1083], ["H", "2i", 0.4857, 0.5029, 0.676], ["O", "2i", 0.2712, 0.9376, 0.3831], ["O", "2i", 0.4836, 0.2131, 0.1676], ["N", "2i", 0.3484, 0.0535, 0.2429]], "relaxed_in": "r²SCAN+rVV10", "starting_structure": "a measured one from the Crystallography Open Database"}, "values": {"band_gap_eV": 3.89, "gap_type": "indirect", "valence_top_at": "near k = (−0.17, 0.37, 0.21)", "conduction_bottom_at": "zone-boundary point k = (0.5, 0, −0.5)", "least_direct_gap_eV": 3.93, "least_direct_gap_at": "near k = (−0.08, 0.16, 0.2)", "band_gap_with_spin_orbit_eV": 3.89}, "ground_state": {"method": "r²SCAN+rVV10", "program": "dft", "energy_above_hull_meV_per_atom": 191, "band_gap_eV": 3.17, "magnetic_order": "none"}, "notes_on_the_results": {"notes": ["Spin–orbit coupling doesn't change the gap in r²SCAN on this structure, and so is taken not to change HSE06's."]}, "run_times": {"this_property": ["HSE06 single point with band energies (72 atoms, 8 k-points, bands at 7 k-points): 39 s on 32 vCPUs (Intel Xeon).", "r²SCAN single point, 2 runs (72 atoms): 5 s (18 k-points) and 47 s (64 k-points) on 16 vCPUs.", "r²SCAN single point with band energies, 3 runs (72 atoms, 18 k-points): from 17 s (bands at 77 k-points) to 19 s (bands at 84 k-points) on 16 vCPUs, summing to 54 s.", "r²SCAN+SOC single point with band energies (72 atoms, 18 k-points, with a search for the band edges over many further k-points): 45 s on 16 vCPUs (Intel Xeon).", "Together these used 61 vCPU-minutes.", "Of these, the runs added for a study of the band edges with spin–orbit coupling (methods run: r²SCAN, r²SCAN+SOC) used 40 vCPU-minutes.", "A calculation may also rest on runs that weren't added for it."]}}